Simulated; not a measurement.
{"formula": "C16H16N2O5S", "space_group": "P-1", "property": "electric field gradients and quadrupole couplings", "method": {"name": "r²SCAN+rVV10", "program": "dft", "known_error": "In our tests on 74 crystals, 83 quadrupole couplings of various elements lay typically 10% from the measured ones, and within 25% four times in five, though small ones can be far off."}, "notes": ["The gradients are for atoms at rest. Vzz is the tensor's principal value of largest size. A coupling is the size of eQVzz/h, for the isotope's tabulated quadrupole moment Q (Stone, IAEA, INDC(NDS)-0833, 2021). A site's number counts its element's sites in the structure's order.", "Our tests had no ²H, and no ¹⁴N in a molecule. Where water or a CH₃, NH₃ or NH₄ group turns, a measured coupling is an average, and can be far smaller.", "The remaining notes are on the crystal's structure and ground state.", "In a crystal of molecules, the gap in r²SCAN+rVV10 was typically 35 to 45% narrower than by G₀W₀ in our tests."], "structure": {"cell": {"a": 6.992, "b": 7.418, "c": 15.304, "alpha": 85.02, "beta": 86.31, "gamma": 71.02}, "sites": [["C", "2i", 0.0279, 0.2092, 0.3372], ["C", "2i", 0.1029, 0.2439, 0.4869], ["C", "2i", 0.1356, 0.1227, 0.4186], ["C", "2i", 0.1837, 0.1821, 0.5683], ["C", "2i", 0.1968, 0.5179, 0.893], ["C", "2i", 0.2126, 0.2036, 0.9511], ["C", "2i", 0.243, 0.3731, 0.9687], ["C", "2i", 0.2419, 0.0492, 0.0119], ["C", "2i", 0.2565, 0.9305, 0.4342], ["C", "2i", 0.303, 0.992, 0.5826], ["C", "2i", 0.3097, 0.3908, 0.0499], ["C", "2i", 0.3094, 0.0684, 0.0932], ["C", "2i", 0.3387, 0.8675, 0.5165], ["C", "2i", 0.3442, 0.2357, 0.1117], ["C", "2i", 0.4034, 0.6155, 0.3835], ["C", "2i", 0.4068, 0.5184, 0.3006], ["H", "2i", 0.0054, 0.3888, 0.4729], ["H", "2i", 0.0529, 0.842, 0.7813], ["H", "2i", 0.1046, 0.9587, 0.2776], ["H", "2i", 0.1137, 0.5164, 0.7599], ["H", "2i", 0.153, 0.2797, 0.6201], ["H", "2i", 0.2173, 0.9187, 0.9966], ["H", "2i", 0.2562, 0.5167, 0.2871], ["H", "2i", 0.3326, 0.5226, 0.0643], ["H", "2i", 0.337, 0.9507, 0.1428], ["H", "2i", 0.3297, 0.5551, 0.4384], ["H", "2i", 0.3678, 0.9416, 0.6461], ["H", "2i", 0.4004, 0.2435, 0.1751], ["H", "2i", 0.4328, 0.7209, 0.5287], ["H", "2i", 0.4624, 0.592, 0.2449], ["H", "2i", 0.4434, 0.3964, 0.599], ["H", "2i", 0.5094, 0.3717, 0.3076], ["O", "2i", 0.0658, 0.7855, 0.1607], ["O", "2i", 0.0693, 0.6151, 0.6684], ["O", "2i", 0.2057, 0.6802, 0.8903], ["O", "2i", 0.2886, 0.814, 0.3676], ["O", "2i", 0.2899, 0.0956, 0.7876], ["N", "2i", 0.0321, 0.1007, 0.2718], ["N", "2i", 0.1411, 0.4423, 0.8238], ["S", "2i", 0.1379, 0.22, 0.8426]], "relaxed_in": "r²SCAN+rVV10", "starting_structure": "a measured one from the Crystallography Open Database"}, "values": {"sites": {"C1": {"Vzz_1e21_V_per_m2": 3.59, "asymmetry": 0.38}, "C2": {"Vzz_1e21_V_per_m2": 3.38, "asymmetry": 0.2}, "C3": {"Vzz_1e21_V_per_m2": -1.31, "asymmetry": 0.77}, "C4": {"Vzz_1e21_V_per_m2": 2.51, "asymmetry": 0.07}, "C5": {"Vzz_1e21_V_per_m2": 3.34, "asymmetry": 0.66}, "C6": {"Vzz_1e21_V_per_m2": -2.26, "asymmetry": 0.1}, "C7": {"Vzz_1e21_V_per_m2": 2.13, "asymmetry": 0.51}, "C8": {"Vzz_1e21_V_per_m2": 3.09, "asymmetry": 0.28}, "C9": {"Vzz_1e21_V_per_m2": -3.48, "asymmetry": 0.09}, "C10": {"Vzz_1e21_V_per_m2": 3.45, "asymmetry": 0.07}, "C11": {"Vzz_1e21_V_per_m2": 3.26, "asymmetry": 0.15}, "C12": {"Vzz_1e21_V_per_m2": 3.47, "asymmetry": 0.09}, "C13": {"Vzz_1e21_V_per_m2": 1.83, "asymmetry": 0.42}, "C14": {"Vzz_1e21_V_per_m2": 3.38, "asymmetry": 0.05}, "C15": {"Vzz_1e21_V_per_m2": 4.65, "asymmetry": 0.07}, "C16": {"Vzz_1e21_V_per_m2": 0.75, "asymmetry": 0.34}, "H1": {"Vzz_1e21_V_per_m2": 2.91, "asymmetry": 0.04, "isotope": "2H", "quadrupole_coupling_size_MHz": 0.201, "highest_NQR_line_MHz": 0.153}, "H2": {"Vzz_1e21_V_per_m2": 3.29, "asymmetry": 0.17, "isotope": "2H", "quadrupole_coupling_size_MHz": 0.228, "highest_NQR_line_MHz": 0.18}, "H3": {"Vzz_1e21_V_per_m2": 3.53, "asymmetry": 0.14, "isotope": "2H", "quadrupole_coupling_size_MHz": 0.244, "highest_NQR_line_MHz": 0.192}, "H4": {"Vzz_1e21_V_per_m2": 1.6, "asymmetry": 0.31, "isotope": "2H", "quadrupole_coupling_size_MHz": 0.11, "highest_NQR_line_MHz": 0.091}, "H5": {"Vzz_1e21_V_per_m2": 2.88, "asymmetry": 0.06, "isotope": "2H", "quadrupole_coupling_size_MHz": 0.199, "highest_NQR_line_MHz": 0.152}, "H6": {"Vzz_1e21_V_per_m2": 2.77, "asymmetry": 0.06, "isotope": "2H", "quadrupole_coupling_size_MHz": 0.191, "highest_NQR_line_MHz": 0.146}, "H7": {"Vzz_1e21_V_per_m2": 2.8, "asymmetry": 0.04, "isotope": "2H", "quadrupole_coupling_size_MHz": 0.193, "highest_NQR_line_MHz": 0.147}, "H8": {"Vzz_1e21_V_per_m2": 2.86, "asymmetry": 0.05, "isotope": "2H", "quadrupole_coupling_size_MHz": 0.198, "highest_NQR_line_MHz": 0.151}, "H9": {"Vzz_1e21_V_per_m2": 2.89, "asymmetry": 0.04, "isotope": "2H", "quadrupole_coupling_size_MHz": 0.199, "highest_NQR_line_MHz": 0.152}, "H10": {"Vzz_1e21_V_per_m2": 2.62, "asymmetry": 0.07, "isotope": "2H", "quadrupole_coupling_size_MHz": 0.181, "highest_NQR_line_MHz": 0.139}, "H11": {"Vzz_1e21_V_per_m2": 2.87, "asymmetry": 0.05, "isotope": "2H", "quadrupole_coupling_size_MHz": 0.199, "highest_NQR_line_MHz": 0.151}, "H12": {"Vzz_1e21_V_per_m2": 2.89, "asymmetry": 0.06, "isotope": "2H", "quadrupole_coupling_size_MHz": 0.2, "highest_NQR_line_MHz": 0.153}, "H13": {"Vzz_1e21_V_per_m2": 2.99, "asymmetry": 0.1, "isotope": "2H", "quadrupole_coupling_size_MHz": 0.207, "highest_NQR_line_MHz": 0.16}, "H14": {"Vzz_1e21_V_per_m2": 2.82, "asymmetry": 0.03, "isotope": "2H", "quadrupole_coupling_size_MHz": 0.195, "highest_NQR_line_MHz": 0.148}, "H15": {"Vzz_1e21_V_per_m2": 2.61, "asymmetry": 0.06, "isotope": "2H", "quadrupole_coupling_size_MHz": 0.181, "highest_NQR_line_MHz": 0.138}, "H16": {"Vzz_1e21_V_per_m2": 2.83, "asymmetry": 0.04, "isotope": "2H", "quadrupole_coupling_size_MHz": 0.196, "highest_NQR_line_MHz": 0.148}, "O1": {"Vzz_1e21_V_per_m2": 12.0, "asymmetry": 0.11, "isotope": "17O", "quadrupole_coupling_size_MHz": 7.46, "highest_NQR_line_MHz": 2.23}, "O2": {"Vzz_1e21_V_per_m2": -12.3, "asymmetry": 0.79, "isotope": "17O", "quadrupole_coupling_size_MHz": 7.63, "highest_NQR_line_MHz": 2.09}, "O3": {"Vzz_1e21_V_per_m2": -14.5, "asymmetry": 0.17, "isotope": "17O", "quadrupole_coupling_size_MHz": 8.99, "highest_NQR_line_MHz": 2.68}, "O4": {"Vzz_1e21_V_per_m2": 16.9, "asymmetry": 0.65, "isotope": "17O", "quadrupole_coupling_size_MHz": 10.5, "highest_NQR_line_MHz": 2.94}, "O5": {"Vzz_1e21_V_per_m2": 12.0, "asymmetry": 0.12, "isotope": "17O", "quadrupole_coupling_size_MHz": 7.43, "highest_NQR_line_MHz": 2.22}, "N1": {"Vzz_1e21_V_per_m2": -6.15, "asymmetry": 0.31, "Vzz_axis": "at 89° to the line to its nearest atom, an H", "isotope": "14N", "quadrupole_coupling_size_MHz": 3.04, "highest_NQR_line_MHz": 2.52}, "N2": {"Vzz_1e21_V_per_m2": -7.41, "asymmetry": 0.63, "Vzz_axis": "at 88° to the line to its nearest atom, an H", "isotope": "14N", "quadrupole_coupling_size_MHz": 3.66, "highest_NQR_line_MHz": 3.32}, "S": {"Vzz_1e21_V_per_m2": 4.99, "asymmetry": 0.19, "isotope": "33S", "quadrupole_coupling_size_MHz": 8.38, "highest_NQR_line_MHz": 4.22}}}, "ground_state": {"method": "r²SCAN+rVV10", "program": "dft", "energy_above_hull_meV_per_atom": 214, "magnetic_order": "none"}, "notes_on_the_results": {"notes": ["By Löwdin's projections, N1's p orbital along the axis of Vzz holds 1.61 electrons, and the two across it 1.30 each on average; N2's p orbital along the axis of Vzz holds 1.64 electrons, and the two across it 1.28 each on average. These counts move charge from anions to cations, so they compare only between sites with like neighbours, and to about 0.03 electron. In our tests such counts followed large changes of a gradient, but not always those of about 10%."]}, "run_times": {"this_property": ["r²SCAN+rVV10 single point with electric field gradients (80 atoms, 60 k-points): 23 s on 16 vCPUs (AMD EPYC).", "r²SCAN+rVV10 single point (80 atoms, 60 k-points): 94 s on 16 vCPUs (Intel Xeon).", "Together these used 31 vCPU-minutes."]}}